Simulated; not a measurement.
{"formula": "Na2Ba6Mn2Ru2O17", "space_group": "P6_3/mmc", "property": "relaxed structure and formation energy", "method": {"name": "r²SCAN+U (U = 1.7 eV on Mn)", "program": "dft", "known_error": "On oxides and halides with a U in our tests, it missed measured formation enthalpies by 0.03 eV per atom and volumes by 1% on average. Its competing phases and elements may have used any of our builds. Put on one zero, their energies agreed within 0.13 meV per atom in nine of ten, but about one magnetic run in fifty ended in another state."}, "notes": ["A learned potential took the relaxation's first steps, and DFT finished it. No distortion of lower symmetry was looked for, except any that an order of spins or orbitals brings, so the crystal may be unstable against one.", "The hull is built from a list of measured and predicted phases of these elements, in the same method. Most of those were relaxed by a learned potential and then loosely by DFT, which in a few left the potential's cell as it was.", "The energies of the metals with a U, and of O₂, F₂ and Cl₂, each have a shift that is fitted to measured formation enthalpies.", "A label such as Ba1 counts that element's sites, in the structure's order.", "Our list of phases has no other structure of this formula, so none was compared.", "Its gap is called direct or indirect in the zone of the magnetic cell, which is twice as large as the crystal's primitive cell and folds its bands.", "The calculation leaves out spin–orbit coupling, which is strong on Ru, and can change or remove the moments, and with them the order and any gap.", "r²SCAN+U can choose the wrong magnetic order, or give one to a crystal that really has none."], "caution": "Some of these results are doubtful; see the notes after them.", "structure": {"cell": {"a": 5.829, "c": 29.61}, "sites": [["Na", "4e", 0, 0, 0.1245], ["Ba", "2a", 0, 0, 0], ["Ba", "2b", 0, 0, 0.25], ["Ba", "4f", "1/3", "2/3", 0.0924], ["Ba", "4f", "1/3", "2/3", 0.6784], ["Mn", "4f", "1/3", "2/3", 0.5524], ["Ru", "4f", "1/3", "2/3", 0.2046], ["O", "4f", "1/3", "2/3", 0.0039], ["O", "6h", 0.4876, 0.9752, 0.25], ["O", "12k", 0.1774, 0.3548, 0.1701], ["O", "12k", 0.1769, 0.3538, 0.5734]], "relaxed_in": "r²SCAN+U (U = 1.7 eV on Mn)", "before_relaxation": {"source": "a measured one from the Crystallography Open Database", "space_group": "P6_3/mmc", "cell": {"a": 5.832, "c": 29.531}, "sites": [["Na", "4e", 0, 0, 0.1243], ["Ba", "2a", 0, 0, 0], ["Ba", "2b", 0, 0, 0.25], ["Ba", "4f", "1/3", "2/3", 0.0924], ["Ba", "4f", "1/3", "2/3", 0.6782], ["Mn", "4f", "1/3", "2/3", 0.5529], ["Ru", "4f", "1/3", "2/3", 0.2045], ["O", "4f", "1/3", "2/3", 0.0019], ["O", "6h", 0.487, 0.974, 0.25], ["O", "12k", 0.173, 0.346, 0.1713], ["O", "12k", 0.174, 0.348, 0.5736]]}}, "values": {"formation_energy_eV_per_atom": -2.343, "energy_above_hull_meV_per_atom": 0, "band_gap_eV": 1.54, "gap_is_direct": false, "least_direct_gap_eV": 1.58, "density_g_per_cm3": 5.54, "volume_Å3_per_atom": 15.02, "magnetic_order": "antiferromagnetic", "kind_of_order_is_decided_in_this_method": true, "net_moment_μB_per_formula_unit": 0.0, "dimensions_of_bonding": 3, "is_polar": false, "nearest_neighbours_Å": {"Mn–O": 1.67, "Ru–O": 1.88, "Na–O": 2.24, "Ba–O": 2.62}, "neighbours": {"Na": "6 O (3 at 2.24 and 3 at 2.34 Å) [NaO₆ octahedron, angles 83 to 95°]", "Ba1": "12 O (6 at 2.81 and 6 at 3.37 Å)", "Ba2": "12 O (6 at 2.92 and 6 at 2.97 Å) [BaO₁₂ anticuboctahedron]", "Ba3": "10 O (1 at 2.62, 3 at 2.79 and 6 at 2.97 Å)", "Ba4": "12 O (3 at 2.79, 6 at 2.93 and 3 at 3.49 Å) and 3 Ru at 3.45 Å [BaO₁₂ cuboctahedron]", "Mn": "4 O (1 at 1.67 and 3 at 1.70 Å) [MnO₄ tetrahedron]", "Ru": "6 O (3 at 1.88 and 3 at 2.06 Å) [RuO₆ octahedron, angles 82 to 93°]", "O1": "1 Mn at 1.67 Å and 4 Ba (1 at 2.62 and 3 at 3.37 Å)", "O2": "2 Ru at 2.06 Å (82° apart) and 4 Ba (2 at 2.79 and 2 at 2.92 Å)", "O3": "1 Ru at 1.88 Å, 1 Na at 2.24 Å and 4 Ba (1 at 2.79, 2 at 2.93 and 1 at 2.97 Å)", "O4": "1 Mn at 1.70 Å, 1 Na at 2.34 Å and 4 Ba (1 at 2.81, 2 at 2.97 and 1 at 3.49 Å)"}, "shortest_distances_of_other_pairs_Å": {"Ru–Ru": 2.69, "Ba–Ru": 3.32, "Na–Ba": 3.5, "Ba–Mn": 3.57, "Ba–Ba": 3.98, "Na–Mn": 3.99}, "lowest_mixture_of_other_formulas": [{"formula": "Na2Ba4Ru2O11", "space_group": "Amm2", "share_of_atoms": 0.409, "formation_energy_eV_per_atom": -2.214, "structure_is_by_analogy": true}, {"formula": "Ba6Mn5O16", "space_group": "Cmce", "share_of_atoms": 0.349, "formation_energy_eV_per_atom": -2.586, "structure_is_from": "the Materials Project"}, {"formula": "NaBa3Ru2O9", "space_group": "P6_3/mmc", "share_of_atoms": 0.129, "formation_energy_eV_per_atom": -2.204, "structure_is_from": "the Materials Project"}, {"formula": "NaBa2RuO6", "space_group": "Fm-3m", "share_of_atoms": 0.086, "formation_energy_eV_per_atom": -2.123, "structure_is_from": "OQMD"}, {"formula": "Na2MnO3", "space_group": "C2/m", "share_of_atoms": 0.026, "formation_energy_eV_per_atom": -1.938, "structure_is_from": "the Materials Project"}], "energy_above_that_mixture_meV_per_atom": -15}, "measured": ["Measured at an unlisted temperature: a = 5.832 Å and c = 29.531 Å (Quarez et al., Journal of Solid State Chemistry 176, 137, 2003; COD 1533023). The relaxed volume is 0.2% larger. In the measured cell, the relaxed fractional coordinates put every atom within 0.06 Å of its measured place.", "Measured: volume 15.00 Å³/atom (diffraction)."], "notes_on_the_results": {"notes": ["Through its 6 O, Na shares faces with 8 Ba, and corners with 3 Mn and 3 Ru. Through its 10 to 12 O, each Ba shares faces with 2 to 3 Na, 6 to 7 Ba, 0 to 1 Mn and 0 to 6 Ru, edges with 0 to 6 Ba and 0 to 6 Mn, and corners with 6 to 12 Ba, 0 to 1 Mn and 0 to 3 Ru. Through its 4 O, Mn shares a face with 1 Ba, edges with 6 Ba, and corners with 3 Na and 1 Ba. Through its 6 O, Ru shares faces with 7 Ba and 1 Ru, and corners with 3 Na and 3 Ba.", "The formation energy is relative to bcc Na, bcc Ba, Mn's fitted energy, hcp Ru and O₂'s fitted energy.", "The relaxed crystal is itself among the listed phases, one from the Materials Project, and the Materials Project or the COD lists a sample in its space group.", "Occupations of the d shells' natural orbitals, out of 1 for each spin, with U = 1.7 eV on Mn: Mn, majority 0.99 × 2, 0.49, 0.48 × 2 and minority 0.39 × 3, 0.26 × 2.", "The electrons with a U may settle in several states, and this is the lowest that a search found in this cell.", "The crystal has moments on Ru, which has no U, and in our tests on such compounds the gap in r²SCAN+U was typically a third of HSE06's."]}, "run_times": {"relaxation_and_ground_state": ["The learned potential PET-OMat, first guess at the structure, which DFT may not use (58 atoms): 12 s on 4 vCPUs (AMD EPYC).", "r²SCAN+U single point, 46 runs: from 9 s (58 atoms, 25 k-points, light settings) to 3.6 min (116 atoms, 48 k-points, spin-polarised) on 16 vCPUs (AMD EPYC), summing to 34 min.", "r²SCAN+U search for the lowest filling of the orbitals (58 atoms, 9 k-points, spin-polarised, light settings): 9.6 min on 4 vCPUs (AMD EPYC).", "r²SCAN+U search for the lowest filling of the orbitals (116 atoms, 4 k-points, spin-polarised, light settings): 88 s on 16 vCPUs (AMD EPYC).", "r²SCAN+U relaxation, 4 runs (spin-polarised): from 41 s (58 atoms, 25 k-points, 7 steps) to 2.4 min (116 atoms, 15 k-points, 7 steps) on 16 vCPUs (AMD EPYC), summing to 5.9 min.", "r²SCAN+U single point with band energies, 2 runs (116 atoms, 48 k-points, spin-polarised): 5.2 min (bands at 36 k-points) and 5.4 min (bands at 17 k-points) on 16 vCPUs (AMD EPYC).", "Together these used 15 vCPU-hours."]}}